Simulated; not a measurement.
{"formula": "K3Pr2PmO6", "space_group": "C2/m", "property": "electric field gradients and quadrupole couplings", "method": {"name": "r²SCAN", "program": "our DFT code", "known_error": "In our tests on 74 crystals, 83 quadrupole couplings of various elements lay typically 10% from the measured ones, and within 25% four times in five, though small ones can be far off."}, "notes": ["The gradients are for atoms at rest. Vzz is the tensor's principal value of largest size. A coupling is the size of eQVzz/h, for the isotope's tabulated quadrupole moment Q (Stone, IAEA, INDC(NDS)-0833, 2021). A site's number counts its element's sites in the structure's order.", "Any hyperfine field from the 4f moments of Pr and Pm is left out.", "The remaining notes are on the crystal's structure and ground state.", "Pr and Pm are calculated as trivalent, with their 4f electrons held in the core, so those moments and levels are left out. Their PAW files are pslibrary's, regenerated with an added f projector that was set by agreement with VASP.", "Pr's filled 4f level can really lie above the anions' bands, and narrow the gap greatly.", "The gap in r²SCAN is usually too narrow, unless a real 4f level lies inside it."], "structure": {"cell": {"a": 6.302, "b": 10.917, "c": 6.59, "beta": 108.58}, "sites": [["K", "2a", 0, 0, 0], ["K", "4g", 0, 0.3347, 0], ["Pr", "4h", 0, 0.1667, 0.5], ["Pm", "2d", 0, 0.5, 0.5], ["O", "4i", 0.2359, 0, 0.6935], ["O", "8j", 0.2289, 0.3357, 0.6939]], "relaxed_in": "r²SCAN", "starting_structure": "a calculated one from the Alexandria database"}, "values": {"sites": {"K1": {"Vzz_1e21_V_per_m2": -2.58, "asymmetry": 0.02, "Vzz_axis": "at 45° to its shortest bond (to O)", "isotope": "39K", "quadrupole_coupling_size_MHz": 3.76, "highest_NQR_line_MHz": 1.88}, "K2": {"Vzz_1e21_V_per_m2": -2.56, "asymmetry": 0.01, "Vzz_axis": "at 49° to its shortest bond (to O)", "isotope": "39K", "quadrupole_coupling_size_MHz": 3.73, "highest_NQR_line_MHz": 1.86}, "Pr": {"Vzz_1e21_V_per_m2": null}, "Pm": {"Vzz_1e21_V_per_m2": null}, "O1": {"Vzz_1e21_V_per_m2": 0.63, "asymmetry": 0.13, "isotope": "17O", "quadrupole_coupling_size_MHz": 0.39, "highest_NQR_line_MHz": 0.117}, "O2": {"Vzz_1e21_V_per_m2": 0.66, "asymmetry": 0.14, "isotope": "17O", "quadrupole_coupling_size_MHz": 0.409, "highest_NQR_line_MHz": 0.122}}}, "ground_state": {"method": "r²SCAN", "program": "our DFT code", "energy_above_hull_meV_per_atom": 1, "magnetic_order_without_4f_moments": "none"}, "notes_on_the_results": {"notes": ["In 10²¹ V/m², Vzz comes out as +15.8 (asymmetry 0.01) at Pr and +14.6 (asymmetry 0.01) at Pm. That isn't given as a value, since the 4f electrons are frozen as a round shell, which leaves out their own gradient."]}, "run_times": {"this_property": ["Our DFT code, r²SCAN single point with electric field gradients (12 atoms, 192 k-points): 13 s on 4 vCPUs (Intel Xeon)."]}}